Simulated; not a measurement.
{"formula": "Sr2Pd4ZnSn3", "space_group": "P-4m2", "property": "Mössbauer parameters", "of": {"nucleus": "119Sn"}, "method": {"name": "r²SCAN", "program": "dft", "known_error": "In our tests its isomer shifts missed 27 measured ones by 0.12 mm/s on average, and its splittings were typically a quarter off, and too large for tin(II)."}, "notes": ["The parameters are for atoms at rest. Velocities are for the γ ray of 23.87 keV. The splitting has the sign of eQVzz, for the excited level's tabulated quadrupole moment Q of −132 mb (Stone, IAEA, INDC(NDS)-0833, 2021). A site's number counts its element's sites in the structure's order.", "The isomer shift is against CaSnO₃ or SnO₂, from the density at the nucleus by a straight line that is fitted to the measured shifts of 27 sites. How well it ranks similar crystals hasn't been tested.", "Spin–orbit coupling is left out, which can move the gradients at and beside Sn. In our tests it moved some heavy elements' by next to nothing, and Bi's in Bi₂Se₃ by over half.", "Where the asymmetry is near 1, the signs and Vzz's axis say little."], "structure": {"cell": {"a": 4.63, "c": 10.504}, "sites": [["Sr", "2g", 0, 0.5, 0.2497], ["Pd", "1a", 0, 0, 0], ["Pd", "1b", 0.5, 0.5, 0], ["Pd", "2g", 0, 0.5, 0.621], ["Zn", "1c", 0.5, 0.5, 0.5], ["Sn", "1d", 0, 0, 0.5], ["Sn", "2g", 0, 0.5, 0.8736]], "relaxed_in": "r²SCAN", "starting_structure": "a calculated one from the Alexandria database"}, "values": {"sites": {"Sn1": {"isomer_shift_mm_per_s": 1.81, "quadrupole_splitting_mm_per_s": 0.51, "Vzz_1e21_V_per_m2": -6.11, "asymmetry": 0, "Vzz_axis": "along c"}, "Sn2": {"isomer_shift_mm_per_s": 1.82, "quadrupole_splitting_mm_per_s": 0.01, "Vzz_1e21_V_per_m2": -0.148, "asymmetry": 0.9, "Vzz_axis": "at right angles to c"}}, "mean_isomer_shift_mm_per_s": 1.82}, "ground_state": {"method": "r²SCAN", "program": "dft", "energy_above_hull_meV_per_atom": 25, "magnetic_order": "none"}, "notes_on_the_results": {"notes": ["By Löwdin's projections, Sn1's valence shell holds 1.39 s and 3.07 p electrons, of which the p orbital along the axis of Vzz holds 1.03 electrons, and the two across it 1.02 each on average; Sn2's valence shell holds 1.36 s and 2.84 p electrons, of which the p orbital along the axis of Vzz holds 0.95 electrons, and the two across it 0.95 each on average. These counts move charge from anions to cations, so they compare only between sites with like neighbours, and to about 0.03 electron. In our tests an imbalance of under 0.2 electron followed the gradient poorly. In a few test crystals an s electron was worth about +3.6 mm/s of shift, and a p electron −0.4."]}, "run_times": {"this_property": ["r²SCAN single point with electric field gradients (10 atoms, 1,800 k-points): 27 s on 16 vCPUs (AMD EPYC).", "r²SCAN single point with electric field gradients (10 atoms, 784 k-points): 48 s on 4 vCPUs (AMD EPYC).", "r²SCAN single point (10 atoms, 384 k-points): 32 s on 4 vCPUs (AMD EPYC).", "Together these used 13 vCPU-minutes."]}}